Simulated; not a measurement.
{"formula": "BeS", "space_group": "P6_3mc", "property": "relaxed structure and formation energy", "method": {"name": "r²SCAN", "program": "dft", "known_error": "On compounds other than oxides and halides in our tests, it missed measured formation enthalpies by 0.06 eV per atom and volumes by 1.6% on average. Its competing phases and elements may have used any of our builds. Put on one zero, their energies agreed within 0.13 meV per atom in nine of ten, but about one magnetic run in fifty ended in another state."}, "notes": ["A learned potential took the relaxation's first steps, and DFT finished it. No distortion of lower symmetry was looked for, except any that an order of spins or orbitals brings, so the crystal may be unstable against one.", "The hull is built from a list of measured and predicted phases of these elements, in the same method. Most of those were relaxed by a learned potential and then loosely by DFT, which in a few left the potential's cell as it was.", "A label such as Be1 counts that element's sites, in the structure's order.", "The formation energy is relative to hcp Be and orthorhombic S₈.", "The list of phases keeps few compounds that are far from stable, so others may well be bound, and the lowest mixture would then be lower.", "The gap in r²SCAN is typically 20 to 30% too narrow, by our tests."], "structure": {"cell": {"a": 3.442, "c": 56.259}, "sites": [["Be", "2a", 0, 0, 0], ["Be", "2a", 0, 0, 0.1499], ["Be", "2a", 0, 0, 0.2999], ["Be", "2b", "1/3", "2/3", 0.05], ["Be", "2b", "1/3", "2/3", 0.1999], ["Be", "2b", "1/3", "2/3", 0.3498], ["Be", "2b", "1/3", "2/3", 0.45], ["Be", "2b", "1/3", "2/3", 0.6], ["Be", "2b", "1/3", "2/3", 0.7499], ["Be", "2b", "1/3", "2/3", 0.8999], ["S", "2a", 0, 0, 0.0375], ["S", "2a", 0, 0, 0.1874], ["S", "2a", 0, 0, 0.3373], ["S", "2b", "1/3", "2/3", 0.0875], ["S", "2b", "1/3", "2/3", 0.2374], ["S", "2b", "1/3", "2/3", 0.3873], ["S", "2b", "1/3", "2/3", 0.4875], ["S", "2b", "1/3", "2/3", 0.6374], ["S", "2b", "1/3", "2/3", 0.7874], ["S", "2b", "1/3", "2/3", 0.9375]], "relaxed_in": "r²SCAN", "before_relaxation": {"source": "a guess, made by putting other elements into another crystal's structure, and relaxing or resizing it with learned potentials", "space_group": "P6_3mc", "cell": {"a": 3.444, "c": 56.294}, "sites": [["Be", "2a", 0, 0, 0], ["Be", "2a", 0, 0, 0.1499], ["Be", "2a", 0, 0, 0.2999], ["Be", "2b", "1/3", "2/3", 0.05], ["Be", "2b", "1/3", "2/3", 0.1999], ["Be", "2b", "1/3", "2/3", 0.3499], ["Be", "2b", "1/3", "2/3", 0.45], ["Be", "2b", "1/3", "2/3", 0.6], ["Be", "2b", "1/3", "2/3", 0.7499], ["Be", "2b", "1/3", "2/3", 0.8999], ["S", "2a", 0, 0, 0.0375], ["S", "2a", 0, 0, 0.1874], ["S", "2a", 0, 0, 0.3373], ["S", "2b", "1/3", "2/3", 0.0875], ["S", "2b", "1/3", "2/3", 0.2374], ["S", "2b", "1/3", "2/3", 0.3873], ["S", "2b", "1/3", "2/3", 0.4875], ["S", "2b", "1/3", "2/3", 0.6375], ["S", "2b", "1/3", "2/3", 0.7874], ["S", "2b", "1/3", "2/3", 0.9375]]}}, "values": {"formation_energy_eV_per_atom": -1.221, "energy_above_hull_meV_per_atom": 0, "cohesive_energy_eV_per_atom": 4.6, "band_gap_eV": 3.65, "gap_is_direct": false, "least_direct_gap_eV": 4.71, "density_g_per_cm3": 2.36, "volume_Å3_per_atom": 14.43, "magnetic_order": "none", "dimensions_of_bonding": 3, "is_polar": true, "nearest_neighbours_Å": {"Be–S": 2.11}, "neighbours": {"Be1, Be2, Be3, Be4, Be5, Be6, Be7, Be8, Be9 and Be10": "4 S at 2.11 to 2.12 Å [BeS₄ tetrahedron]", "S1, S2, S3, S4, S5, S6, S7, S8, S9 and S10": "4 Be at 2.11 to 2.12 Å"}, "shortest_distances_of_other_pairs_Å": {"Be–Be": 3.44}, "lowest_mixture_of_other_formulas": [{"formula": "Be", "share_of_atoms": 0.5}, {"formula": "S", "share_of_atoms": 0.5}], "energy_above_that_mixture_meV_per_atom": -1221}, "measured": ["Measured on BeS (F-43m): band gap 5.5 eV.", "Measured on BeS (F-43m): cohesive energy 824 kJ/mol (heats of formation).", "Measured on BeS (F-43m): cohesive energy 199.7 kcal/mol.", "Measured on BeS (F-43m): cohesive energy 824 kJ/mol, or 4.27 eV per atom (heats of formation).", "Measured on BeS (cubic, F-43m): density 2.36 g/cm³ (298 K).", "Measured on BeS (sphalerite, F-43m): formation enthalpy -56.1 kcal/mol, or -1.22 eV/atom (powder).", "Measured on BeS (F-43m): formation enthalpy -1.212 eV/atom (298 K)."], "notes_on_the_results": {"notes": ["Through its 4 S, each Be shares corners with 12 Be (Be–S–Be 109 to 110°).", "Another structure of this formula, a measured one (COD 9008836) in space group F-43m, lies 1 meV per atom below the crystal, which counts as a tie, and has nearly the same volume.", "The relaxed crystal is itself among the listed phases, one built by analogy.", "No moments survive from a start with parallel spins.", "The band gap is indirect, from Γ to M. The least direct gap lies at M."]}, "run_times": {"relaxation_and_ground_state": ["The learned potential PET-MAD, first guess at the structure, which DFT may not use (40 atoms): 9 s on 4 vCPUs (Intel Xeon).", "r²SCAN single point, 2 runs (40 atoms): 15 s (121 k-points) and 18 s (49 k-points, spin-polarised) on 16 vCPUs (AMD EPYC).", "r²SCAN relaxation (40 atoms, 49 k-points, 3 steps): 9 s on 16 vCPUs (AMD EPYC).", "r²SCAN single point with band energies, 2 runs (40 atoms, 49 k-points): 16 s (bands at 27 k-points) and 17 s (bands at 11 k-points) on 16 vCPUs (AMD EPYC).", "Together these used 21 vCPU-minutes."]}}